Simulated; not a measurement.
{"material": "amorphous Al₀.₇Ge₀.₃O₁.₆₅ on 4H-SiC", "family": "amorphous insulators on GaN and silicon carbide", "design": {"channel": "4H-SiC", "host": "Al", "guest": "Ge", "share": 0.3, "nitrogen": 0}, "what": "one periodic stack of amorphous Al₀.₇Ge₀.₃O₁.₆₅ and 4H-SiC(0001), with two interfaces", "formula": "Al30C120Ge13H24O83Si120", "method": "Quenched from the melt with the learned potential PET-MAD, and partly relaxed in r²SCAN with the channel's inner planes held. The barriers use this stack's line-up, HSE06 edges for the channel, and dielectric-dependent PBE0 edges for the vibrating glass. The channel is two mirrored halves, whose backs are capped with hydrogen and face each other across a gap.", "check_against_measurements": {"summary": "Barriers for holes were compared with 18 photoemission values from three groups, mostly of simple oxides on GaN. A change of insulator within one group's values was 0.63 eV off, against 1.03 eV for predicting no change, but among the metal oxides alone it was hardly better than predicting no change. Barriers for electrons failed the same check (1.6 eV off, no better than no change), and oxynitrides, the interface's own dipole and the other properties are unchecked.", "properties": {"barrier for holes": {"bar": "missed, with an error in a change of 0.63 eV, where 0.5 was allowed and predicting no change gives 1.03", "least_change_taken_as_resolved": "0.65 eV"}}, "failed": {"barrier for electrons": "an error in a change of 1.63 eV, against a bar of 0.50 and 1.60 for predicting no change"}}, "known_limit": "Against 12 measured cases on GaN and SiC, ten of this method's conduction edges were within about 0.8 eV, as often high as low. MgO's was about 3 eV too low, and that of an oxide of Al and Ti 1.5 eV too high. So a change in the barrier for electrons between insulators was no better than predicting none.", "caveats": ["By our own rule, a cell is partly crystallised if its cations' strongest Bragg peak is over half a perfect crystal's. Glassy ones have 0.15 to 0.4 of it, and some lie between.", "The hybrid's gaps of these glasses can miss those of real films by about 2 eV either way. Silica's is 9.9 eV against a measured 8.9 (Afanas'ev and Stesmans, 2000), and MgO's barriers on GaN are 2.3 eV for holes and 0.1 for electrons, against a measured 1.2 and 2.8 (Supardan and colleagues, 2019)."], "against_photoemission": "This very pair wasn't compared. In the check's Al₂O₃ on 4H-SiC, the insulator's conduction edge over the channel's valence edge is 0.82 eV below one group's measured value, and the barrier for holes is 0.71 eV above one group's measured value. This design may miss by another amount.", "quench_ps": 13.8, "partly_crystallised": false, "strongest_bragg_peak_of_the_cations": 0.231, "barriers_ev": {"electrons": 1.309, "holes": 2.209}, "r2scan_gap_at_one_k_point_ev": 0.015, "largest_force_left_ev_angstrom": 0.036, "structure_from_learned_potential": {"lattice_angstrom": [[9.228, 5.328, 0.0], [-9.228, 5.328, 0.0], [0.0, 0.0, 46.617]], "sites_fractional": [["Si", 0.9995, 0.5034, 0.5887], ["Si", 0.1651, 0.8358, 0.5869], ["Si", 0.9998, 0.0015, 0.5861], ["Si", 0.17, 0.3383, 0.5879], ["Si", 0.3329, 0.6691, 0.5865], ["Si", 0.3301, 0.1664, 0.5881], ["Si", 0.5018, 0.5007, 0.587], ["Si", 0.663, 0.8346, 0.5898], ["Si", 0.4989, 0.0021, 0.5888], ["Si", 0.6705, 0.3369, 0.5901], ["Si", 0.8364, 0.6757, 0.5892], ["Si", 0.8376, 0.1729, 0.5899], ["C", 0.1656, 0.6683, 0.5736], ["C", 0.3347, 0.0023, 0.5742], ["C", 0.1662, 0.1706, 0.5736], ["C", 0.335, 0.5025, 0.574], ["C", 0.4998, 0.8373, 0.5743], ["C", 0.5011, 0.3328, 0.575], ["C", 0.6665, 0.6699, 0.5748], ["C", 0.8311, 0.0016, 0.5753], ["C", 0.6669, 0.1676, 0.5756], ["C", 0.833, 0.505, 0.575], ["C", 0.0013, 0.8369, 0.573], ["C", 0.0033, 0.3372, 0.5745], ["Si", 0.1658, 0.6665, 0.5338], ["Si", 0.334, 0.0005, 0.534], ["Si", 0.1665, 0.1675, 0.5337], ["Si", 0.3332, 0.5001, 0.5337], ["Si", 0.5004, 0.8347, 0.5341], ["Si", 0.5008, 0.333, 0.5345], ["Si", 0.6669, 0.6675, 0.5344], ["Si", 0.8323, 0.0003, 0.5346], ["Si", 0.6665, 0.1666, 0.5348], ["Si", 0.8329, 0.5009, 0.5347], ["Si", 1.0, 0.8334, 0.5335], ["Si", 0.0005, 0.3337, 0.5343], ["C", 0.1667, 0.5, 0.5205], ["C", 0.3333, 0.8333, 0.5205], ["C", 0.1667, 1.0, 0.5205], ["C", 0.3333, 0.3333, 0.5205], ["C", 0.5, 0.6667, 0.5205], ["C", 0.5, 0.1667, 0.5205], ["C", 0.6667, 0.5, 0.5205], ["C", 0.8333, 0.8333, 0.5205], ["C", 0.6667, 1.0, 0.5205], ["C", 0.8333, 0.3333, 0.5205], ["C", 0.0, 0.6667, 0.5205], ["C", 0.0, 0.1667, 0.5205], ["Si", 0.1667, 0.5, 0.4798], ["Si", 0.3333, 0.8333, 0.4798], ["Si", 0.1667, 1.0, 0.4798], ["Si", 0.3333, 0.3333, 0.4798], ["Si", 0.5, 0.6667, 0.4798], ["Si", 0.5, 0.1667, 0.4798], ["Si", 0.6667, 0.5, 0.4798], ["Si", 0.8333, 0.8333, 0.4798], ["Si", 0.6667, 1.0, 0.4798], ["Si", 0.8333, 0.3333, 0.4798], ["Si", 0.0, 0.6667, 0.4798], ["Si", 0.0, 0.1667, 0.4798], ["C", 0.1667, 0.6667, 0.4663], ["C", 0.3333, 0.0, 0.4663], ["C", 0.1667, 0.1667, 0.4663], ["C", 0.3333, 0.5, 0.4663], ["C", 0.5, 0.8333, 0.4663], ["C", 0.5, 0.3333, 0.4663], ["C", 0.6667, 0.6667, 0.4663], ["C", 0.8333, 0.0, 0.4663], ["C", 0.6667, 0.1667, 0.4663], ["C", 0.8333, 0.5, 0.4663], ["C", 0.0, 0.8333, 0.4663], ["C", 0.0, 0.3333, 0.4663], ["Si", 0.1667, 0.6667, 0.4258], ["Si", 0.3333, 0.0, 0.4258], ["Si", 0.1667, 0.1667, 0.4258], ["Si", 0.3333, 0.5, 0.4258], ["Si", 0.5, 0.8333, 0.4258], ["Si", 0.5, 0.3333, 0.4258], ["Si", 0.6667, 0.6667, 0.4258], ["Si", 0.8333, 0.0, 0.4258], ["Si", 0.6667, 0.1667, 0.4258], ["Si", 0.8333, 0.5, 0.4258], ["Si", 0.0, 0.8333, 0.4258], ["Si", 0.0, 0.3333, 0.4258], ["C", 1.0, 0.5, 0.4124], ["C", 0.1667, 0.8333, 0.4124], ["C", 0.0, 0.0, 0.4124], ["C", 0.1667, 0.3333, 0.4124], ["C", 0.3333, 0.6667, 0.4124], ["C", 0.3333, 0.1667, 0.4124], ["C", 0.5, 0.5, 0.4124], ["C", 0.6667, 0.8333, 0.4124], ["C", 0.5, 1.0, 0.4124], ["C", 0.6667, 0.3333, 0.4124], ["C", 0.8333, 0.6667, 0.4124], ["C", 0.8333, 0.1667, 0.4124], ["Si", 1.0, 0.5, 0.3718], ["Si", 0.1667, 0.8333, 0.3718], ["Si", 0.0, 0.0, 0.3718], ["Si", 0.1667, 0.3333, 0.3718], ["Si", 0.3333, 0.6667, 0.3718], ["Si", 0.3333, 0.1667, 0.3718], ["Si", 0.5, 0.5, 0.3718], ["Si", 0.6667, 0.8333, 0.3718], ["Si", 0.5, 1.0, 0.3718], ["Si", 0.6667, 0.3333, 0.3718], ["Si", 0.8333, 0.6667, 0.3718], ["Si", 0.8333, 0.1667, 0.3718], ["C", 0.1667, 0.6667, 0.3583], ["C", 0.3333, 0.0, 0.3583], ["C", 0.1667, 0.1667, 0.3583], ["C", 0.3333, 0.5, 0.3583], ["C", 0.5, 0.8333, 0.3583], ["C", 0.5, 0.3333, 0.3583], ["C", 0.6667, 0.6667, 0.3583], ["C", 0.8333, 0.0, 0.3583], ["C", 0.6667, 0.1667, 0.3583], ["C", 0.8333, 0.5, 0.3583], ["C", 0.0, 0.8333, 0.3583], ["C", 0.0, 0.3333, 0.3583], ["H", 0.1667, 0.6667, 0.3353], ["H", 0.3333, 0.0, 0.3353], ["H", 0.1667, 0.1667, 0.3353], ["H", 0.3333, 0.5, 0.3353], ["H", 0.5, 0.8333, 0.3353], ["H", 0.5, 0.3333, 0.3353], ["H", 0.6667, 0.6667, 0.3353], ["H", 0.8333, 0.0, 0.3353], ["H", 0.6667, 0.1667, 0.3353], ["H", 0.8333, 0.5, 0.3353], ["H", 0.0, 0.8333, 0.3353], ["H", 0.0, 0.3333, 0.3353], ["Si", 0.0002, 0.5125, 0.998], ["Si", 0.1687, 0.8394, 0.9985], ["Si", 0.0012, 0.0046, 0.003], ["Si", 0.1688, 0.3375, 0.0018], ["Si", 0.3325, 0.6707, 0.9997], ["Si", 0.3375, 0.171, 0.0011], ["Si", 0.5013, 0.5039, 1.0], ["Si", 0.6719, 0.8387, 0.9984], ["Si", 0.5071, 0.0151, 0.9962], ["Si", 0.6708, 0.3422, 0.9997], ["Si", 0.8359, 0.6747, 0.9998], ["Si", 0.8367, 0.1721, 0.9997], ["C", 0.1693, 0.6731, 0.0133], ["C", 0.337, 0.0038, 0.0128], ["C", 0.169, 0.1717, 0.0147], ["C", 0.335, 0.5047, 0.0139], ["C", 0.5028, 0.8407, 0.0105], ["C", 0.5018, 0.3387, 0.0139], ["C", 0.667, 0.6701, 0.0131], ["C", 0.8341, 0.0044, 0.0144], ["C", 0.6709, 0.1738, 0.0133], ["C", 0.8345, 0.5077, 0.0137], ["C", 0.0024, 0.8381, 0.0144], ["C", 0.0032, 0.3421, 0.0124], ["Si", 0.167, 0.6678, 0.0535], ["Si", 0.3344, 0.0001, 0.0533], ["Si", 0.1671, 0.1675, 0.0547], ["Si", 0.3336, 0.5009, 0.0542], ["Si", 0.5006, 0.8355, 0.0525], ["Si", 0.5007, 0.3345, 0.054], ["Si", 0.6668, 0.6671, 0.0536], ["Si", 0.8327, 0.0003, 0.0542], ["Si", 0.667, 0.1675, 0.0534], ["Si", 0.8336, 0.5014, 0.0537], ["Si", 0.0005, 0.8335, 0.0542], ["Si", 0.0003, 0.3354, 0.0534], ["C", 0.1667, 0.5, 0.0674], ["C", 0.3333, 0.8333, 0.0674], ["C", 0.1667, 1.0, 0.0674], ["C", 0.3333, 0.3333, 0.0674], ["C", 0.5, 0.6667, 0.0674], ["C", 0.5, 0.1667, 0.0674], ["C", 0.6667, 0.5, 0.0674], ["C", 0.8333, 0.8333, 0.0674], ["C", 0.6667, 1.0, 0.0674], ["C", 0.8333, 0.3333, 0.0674], ["C", 0.0, 0.6667, 0.0674], ["C", 0.0, 0.1667, 0.0674], ["Si", 0.1667, 0.5, 0.108], ["Si", 0.3333, 0.8333, 0.108], ["Si", 0.1667, 1.0, 0.108], ["Si", 0.3333, 0.3333, 0.108], ["Si", 0.5, 0.6667, 0.108], ["Si", 0.5, 0.1667, 0.108], ["Si", 0.6667, 0.5, 0.108], ["Si", 0.8333, 0.8333, 0.108], ["Si", 0.6667, 1.0, 0.108], ["Si", 0.8333, 0.3333, 0.108], ["Si", 0.0, 0.6667, 0.108], ["Si", 0.0, 0.1667, 0.108], ["C", 0.1667, 0.6667, 0.1216], ["C", 0.3333, 0.0, 0.1216], ["C", 0.1667, 0.1667, 0.1216], ["C", 0.3333, 0.5, 0.1216], ["C", 0.5, 0.8333, 0.1216], ["C", 0.5, 0.3333, 0.1216], ["C", 0.6667, 0.6667, 0.1216], ["C", 0.8333, 0.0, 0.1216], ["C", 0.6667, 0.1667, 0.1216], ["C", 0.8333, 0.5, 0.1216], ["C", 0.0, 0.8333, 0.1216], ["C", 0.0, 0.3333, 0.1216], ["Si", 0.1667, 0.6667, 0.162], ["Si", 0.3333, 0.0, 0.162], ["Si", 0.1667, 0.1667, 0.162], ["Si", 0.3333, 0.5, 0.162], ["Si", 0.5, 0.8333, 0.162], ["Si", 0.5, 0.3333, 0.162], ["Si", 0.6667, 0.6667, 0.162], ["Si", 0.8333, 0.0, 0.162], ["Si", 0.6667, 0.1667, 0.162], ["Si", 0.8333, 0.5, 0.162], ["Si", 0.0, 0.8333, 0.162], ["Si", 0.0, 0.3333, 0.162], ["C", 1.0, 0.5, 0.1754], ["C", 0.1667, 0.8333, 0.1754], ["C", 0.0, 0.0, 0.1754], ["C", 0.1667, 0.3333, 0.1754], ["C", 0.3333, 0.6667, 0.1754], ["C", 0.3333, 0.1667, 0.1754], ["C", 0.5, 0.5, 0.1754], ["C", 0.6667, 0.8333, 0.1754], ["C", 0.5, 1.0, 0.1754], ["C", 0.6667, 0.3333, 0.1754], ["C", 0.8333, 0.6667, 0.1754], ["C", 0.8333, 0.1667, 0.1754], ["Si", 1.0, 0.5, 0.216], ["Si", 0.1667, 0.8333, 0.216], ["Si", 0.0, 0.0, 0.216], ["Si", 0.1667, 0.3333, 0.216], ["Si", 0.3333, 0.6667, 0.216], ["Si", 0.3333, 0.1667, 0.216], ["Si", 0.5, 0.5, 0.216], ["Si", 0.6667, 0.8333, 0.216], ["Si", 0.5, 1.0, 0.216], ["Si", 0.6667, 0.3333, 0.216], ["Si", 0.8333, 0.6667, 0.216], ["Si", 0.8333, 0.1667, 0.216], ["C", 0.1667, 0.6667, 0.2296], ["C", 0.3333, 0.0, 0.2296], ["C", 0.1667, 0.1667, 0.2296], ["C", 0.3333, 0.5, 0.2296], ["C", 0.5, 0.8333, 0.2296], ["C", 0.5, 0.3333, 0.2296], ["C", 0.6667, 0.6667, 0.2296], ["C", 0.8333, 0.0, 0.2296], ["C", 0.6667, 0.1667, 0.2296], ["C", 0.8333, 0.5, 0.2296], ["C", 0.0, 0.8333, 0.2296], ["C", 0.0, 0.3333, 0.2296], ["H", 0.1667, 0.6667, 0.2525], ["H", 0.3333, 0.0, 0.2525], ["H", 0.1667, 0.1667, 0.2525], ["H", 0.3333, 0.5, 0.2525], ["H", 0.5, 0.8333, 0.2525], ["H", 0.5, 0.3333, 0.2525], ["H", 0.6667, 0.6667, 0.2525], ["H", 0.8333, 0.0, 0.2525], ["H", 0.6667, 0.1667, 0.2525], ["H", 0.8333, 0.5, 0.2525], ["H", 0.0, 0.8333, 0.2525], ["H", 0.0, 0.3333, 0.2525], ["O", 0.1866, 0.5309, 0.8667], ["Al", 0.174, 0.1528, 0.9515], ["Ge", 0.3654, 0.4595, 0.6471], ["O", 0.5562, 0.0644, 0.7991], ["Al", 0.92, 0.5774, 0.7395], ["O", 0.1537, 0.8345, 0.9642], ["O", 0.6084, 0.3781, 0.7679], ["O", 0.4613, 0.4424, 0.8126], ["O", 0.7222, 0.2141, 0.6701], ["O", 0.6013, 0.8211, 0.7267], ["O", 0.4341, 0.1084, 0.8622], ["O", 0.4653, 0.7861, 0.8956], ["O", 0.4858, 0.5051, 0.9643], ["Al", 0.5692, 0.5375, 0.8412], ["Al", 0.8597, 0.1658, 0.9293], ["Ge", 0.0809, 0.6049, 0.8546], ["Al", 0.2869, 0.7912, 0.6385], ["O", 0.2239, 0.7187, 0.671], ["Al", 0.7647, 0.4458, 0.8432], ["Ge", 0.2414, 0.151, 0.7541], ["O", 0.1894, 0.7893, 0.8562], ["Al", 0.5835, 0.211, 0.9406], ["O", 0.7655, 0.9169, 0.8622], ["O", 0.509, 0.9141, 0.8417], ["O", 0.9421, 0.1827, 0.7079], ["O", 0.8492, 0.1963, 0.6239], ["O", 0.6078, 0.4248, 0.8662], ["Al", 0.8539, 0.8726, 0.9452], ["O", 0.9309, 0.8992, 0.7236], ["O", 0.3194, 0.3155, 0.8727], ["Al", 0.0711, 0.0219, 0.8247], ["Al", 0.5834, 0.1118, 0.8383], ["Al", 0.9326, 0.8517, 0.6487], ["O", 0.4753, 0.982, 0.6259], ["O", 0.6491, 0.8362, 0.6241], ["O", 0.8479, 0.1729, 0.9657], ["O", 0.0098, 0.0164, 0.9675], ["O", 0.3928, 0.1203, 0.7653], ["O", 0.5463, 0.9169, 0.6762], ["Al", 0.5777, 0.8338, 0.8659], ["Al", 0.6271, 0.7819, 0.7619], ["Al", 0.8471, 0.348, 0.6428], ["O", 0.7514, 0.5983, 0.8286], ["O", 0.0118, 0.1669, 0.8742], ["O", 0.5236, 0.7729, 0.7903], ["Al", 0.4599, 0.8724, 0.8049], ["Ge", 0.4894, 0.4551, 0.7764], ["Al", 0.9648, 0.8817, 0.7637], ["O", 0.081, 0.9736, 0.8632], ["O", 0.2983, 0.296, 0.6668], ["O", 0.5215, 0.051, 0.962], ["O", 0.25, 0.0663, 0.8201], ["O", 0.1913, 0.338, 0.6243], ["O", 0.9675, 0.5661, 0.8234], ["O", 0.7683, 0.8052, 0.6722], ["O", 0.8591, 0.0073, 0.9192], ["Ge", 0.051, 0.6316, 0.6842], ["Ge", 0.8983, 0.1098, 0.7768], ["O", 0.3191, 0.6445, 0.9642], ["O", 0.6639, 0.3503, 0.9655], ["Al", 0.3664, 0.2128, 0.6914], ["O", 0.0668, 0.0927, 0.7694], ["O", 0.1504, 0.934, 0.7528], ["O", 0.78, 0.5899, 0.7195], ["O", 0.9597, 0.1048, 0.819], ["Ge", 0.3342, 0.5033, 0.9495], ["O", 0.4791, 0.2377, 0.9153], ["Al", 0.0191, 0.073, 0.705], ["Ge", 0.5479, 0.9402, 0.7164], ["Ge", 0.549, 0.0799, 0.6602], ["Al", 0.1662, 0.3016, 0.8932], ["O", 0.0543, 0.031, 0.6698], ["O", 0.8087, 0.9091, 0.7714], ["O", 0.9001, 0.4565, 0.8696], ["O", 0.9908, 0.4955, 0.6228], ["O", 0.6855, 0.3325, 0.6245], ["O", 0.499, 0.4949, 0.6218], ["Al", 0.1625, 0.1533, 0.6417], ["Ge", 0.451, 0.269, 0.8806], ["O", 0.8505, 0.7029, 0.9648], ["Ge", 0.9137, 0.4218, 0.9078], ["O", 0.3064, 0.1558, 0.622], ["O", 0.9845, 0.603, 0.9132], ["O", 0.8495, 0.7109, 0.6226], ["O", 0.0141, 0.3302, 0.9139], ["Al", 0.0008, 0.7045, 0.9443], ["O", 0.5051, 0.6397, 0.8585], ["O", 0.328, 0.1713, 0.9665], ["O", 0.2133, 0.1485, 0.7162], ["O", 0.6984, 0.8429, 0.9644], ["O", 0.3747, 0.89, 0.7296], ["O", 0.0091, 0.0053, 0.621], ["O", 0.1693, 0.8346, 0.6214], ["O", 0.0779, 0.6521, 0.7212], ["Al", 0.6007, 0.7834, 0.6599], ["O", 0.6574, 0.1206, 0.7231], ["O", 0.9788, 0.8637, 0.8047], ["O", 0.5145, 0.3346, 0.7088], ["O", 0.1498, 0.1554, 0.9155], ["O", 0.9357, 0.4413, 0.6775], ["O", 0.9674, 0.8461, 0.9204], ["O", 0.5976, 0.6082, 0.7579], ["Al", 0.8262, 0.2569, 0.7064], ["O", 0.2887, 0.8242, 0.7908], ["Ge", 0.8648, 0.0966, 0.8509], ["Al", 0.5524, 0.2193, 0.7885], ["Al", 0.9085, 0.6804, 0.8066], ["O", 0.8176, 0.3859, 0.7329], ["O", 0.3215, 0.3379, 0.7614], ["Al", 0.0008, 0.9958, 0.896], ["Ge", 0.3015, 0.9194, 0.7603], ["O", 0.1878, 0.3306, 0.9649], ["O", 0.7524, 0.254, 0.9189], ["O", 0.9149, 0.6744, 0.7691], ["O", 0.4036, 0.0859, 0.6744], ["O", 0.7585, 0.175, 0.8525], ["O", 0.4479, 0.6114, 0.6681], ["Al", 0.3607, 0.6123, 0.8837], ["Al", 0.6583, 0.4069, 0.7299], ["O", 0.993, 0.5399, 0.9646], ["Al", 0.2456, 0.9741, 0.8516], ["Al", 0.8401, 0.7496, 0.7007], ["O", 0.3066, 0.4789, 0.9126], ["O", 0.9662, 0.7395, 0.6755], ["O", 0.6438, 0.2947, 0.8222], ["O", 0.3311, 0.6728, 0.6211]]}, "structure_after_r2scan": {"lattice_angstrom": [[9.228, 5.328, 0.0], [-9.228, 5.328, 0.0], [0.0, 0.0, 46.617]], "sites_fractional": [["Si", 0.9995, 0.5005, 0.5886], ["Si", 0.1645, 0.8324, 0.5871], ["Si", 0.9986, 0.9979, 0.5863], ["Si", 0.1697, 0.3345, 0.5884], ["Si", 0.3323, 0.6661, 0.5868], ["Si", 0.3295, 0.1623, 0.5883], ["Si", 0.501, 0.4966, 0.5876], ["Si", 0.6626, 0.8307, 0.5899], ["Si", 0.4985, 0.9982, 0.5892], ["Si", 0.6704, 0.3339, 0.5905], ["Si", 0.8364, 0.6718, 0.5889], ["Si", 0.837, 0.1695, 0.59], ["C", 0.1641, 0.6645, 0.5736], ["C", 0.3336, 0.9983, 0.5744], ["C", 0.1644, 0.1666, 0.5738], ["C", 0.3339, 0.4989, 0.5744], ["C", 0.499, 0.8334, 0.5744], ["C", 0.4997, 0.3285, 0.5752], ["C", 0.6648, 0.665, 0.5748], ["C", 0.8295, 0.9977, 0.5754], ["C", 0.6655, 0.1636, 0.5757], ["C", 0.8311, 0.5006, 0.5748], ["C", 0.0001, 0.8333, 0.5731], ["C", 0.0021, 0.3328, 0.5746], ["Si", 0.1661, 0.6663, 0.5338], ["Si", 0.3344, 0.0003, 0.5341], ["Si", 0.1667, 0.1674, 0.5338], ["Si", 0.3334, 0.4999, 0.534], ["Si", 0.5007, 0.8344, 0.5342], ["Si", 0.501, 0.3326, 0.5345], ["Si", 0.667, 0.6669, 0.5344], ["Si", 0.8324, 0.0001, 0.5346], ["Si", 0.6664, 0.1662, 0.5348], ["Si", 0.8332, 0.5007, 0.5345], ["Si", 0.0004, 0.8333, 0.5335], ["Si", 0.0011, 0.3336, 0.5344], ["C", 0.1667, 0.5, 0.5205], ["C", 0.3333, 0.8333, 0.5205], ["C", 0.1667, 1.0, 0.5205], ["C", 0.3333, 0.3333, 0.5205], ["C", 0.5, 0.6667, 0.5205], ["C", 0.5, 0.1667, 0.5205], ["C", 0.6667, 0.5, 0.5205], ["C", 0.8333, 0.8333, 0.5205], ["C", 0.6667, 1.0, 0.5205], ["C", 0.8333, 0.3333, 0.5205], ["C", 0.0, 0.6667, 0.5205], ["C", 0.0, 0.1667, 0.5205], ["Si", 0.1667, 0.5, 0.4798], ["Si", 0.3333, 0.8333, 0.4798], ["Si", 0.1667, 1.0, 0.4798], ["Si", 0.3333, 0.3333, 0.4798], ["Si", 0.5, 0.6667, 0.4798], ["Si", 0.5, 0.1667, 0.4798], ["Si", 0.6667, 0.5, 0.4798], ["Si", 0.8333, 0.8333, 0.4798], ["Si", 0.6667, 1.0, 0.4798], ["Si", 0.8333, 0.3333, 0.4798], ["Si", 0.0, 0.6667, 0.4798], ["Si", 0.0, 0.1667, 0.4798], ["C", 0.1667, 0.6667, 0.4663], ["C", 0.3333, 0.0, 0.4663], ["C", 0.1667, 0.1667, 0.4663], ["C", 0.3333, 0.5, 0.4663], ["C", 0.5, 0.8333, 0.4663], ["C", 0.5, 0.3333, 0.4663], ["C", 0.6667, 0.6667, 0.4663], ["C", 0.8333, 0.0, 0.4663], ["C", 0.6667, 0.1667, 0.4663], ["C", 0.8333, 0.5, 0.4663], ["C", 0.0, 0.8333, 0.4663], ["C", 0.0, 0.3333, 0.4663], ["Si", 0.1667, 0.6667, 0.4258], ["Si", 0.3333, 0.0, 0.4258], ["Si", 0.1667, 0.1667, 0.4258], ["Si", 0.3333, 0.5, 0.4258], ["Si", 0.5, 0.8333, 0.4258], ["Si", 0.5, 0.3333, 0.4258], ["Si", 0.6667, 0.6667, 0.4258], ["Si", 0.8333, 0.0, 0.4258], ["Si", 0.6667, 0.1667, 0.4258], ["Si", 0.8333, 0.5, 0.4258], ["Si", 0.0, 0.8333, 0.4258], ["Si", 0.0, 0.3333, 0.4258], ["C", 1.0, 0.5, 0.4124], ["C", 0.1667, 0.8333, 0.4124], ["C", 0.0, 0.0, 0.4124], ["C", 0.1667, 0.3333, 0.4124], ["C", 0.3333, 0.6667, 0.4124], ["C", 0.3333, 0.1667, 0.4124], ["C", 0.5, 0.5, 0.4124], ["C", 0.6667, 0.8333, 0.4124], ["C", 0.5, 1.0, 0.4124], ["C", 0.6667, 0.3333, 0.4124], ["C", 0.8333, 0.6667, 0.4124], ["C", 0.8333, 0.1667, 0.4124], ["Si", 1.0, 0.5, 0.3718], ["Si", 0.1667, 0.8333, 0.3718], ["Si", 0.0, 0.0, 0.3718], ["Si", 0.1667, 0.3333, 0.3718], ["Si", 0.3333, 0.6667, 0.3718], ["Si", 0.3333, 0.1667, 0.3718], ["Si", 0.5, 0.5, 0.3718], ["Si", 0.6667, 0.8333, 0.3718], ["Si", 0.5, 1.0, 0.3718], ["Si", 0.6667, 0.3333, 0.3718], ["Si", 0.8333, 0.6667, 0.3718], ["Si", 0.8333, 0.1667, 0.3718], ["C", 0.1667, 0.6667, 0.3583], ["C", 0.3333, 0.0, 0.3583], ["C", 0.1667, 0.1667, 0.3583], ["C", 0.3333, 0.5, 0.3583], ["C", 0.5, 0.8333, 0.3583], ["C", 0.5, 0.3333, 0.3583], ["C", 0.6667, 0.6667, 0.3583], ["C", 0.8333, 0.0, 0.3583], ["C", 0.6667, 0.1667, 0.3583], ["C", 0.8333, 0.5, 0.3583], ["C", 0.0, 0.8333, 0.3583], ["C", 0.0, 0.3333, 0.3583], ["H", 0.1667, 0.6667, 0.3353], ["H", 0.3333, 0.0, 0.3353], ["H", 0.1667, 0.1667, 0.3353], ["H", 0.3333, 0.5, 0.3353], ["H", 0.5, 0.8333, 0.3353], ["H", 0.5, 0.3333, 0.3353], ["H", 0.6667, 0.6667, 0.3353], ["H", 0.8333, 0.0, 0.3353], ["H", 0.6667, 0.1667, 0.3353], ["H", 0.8333, 0.5, 0.3353], ["H", 0.0, 0.8333, 0.3353], ["H", 0.0, 0.3333, 0.3353], ["Si", 0.9991, 0.5062, 0.9982], ["Si", 0.1666, 0.8334, 0.9982], ["Si", 0.9996, 0.9993, 0.0029], ["Si", 0.167, 0.3317, 0.0017], ["Si", 0.3306, 0.6644, 0.9991], ["Si", 0.3361, 0.1661, 0.0009], ["Si", 0.5004, 0.4998, 0.9999], ["Si", 0.6712, 0.8341, 0.9985], ["Si", 0.5051, 0.0077, 0.9966], ["Si", 0.6685, 0.3359, 0.9992], ["Si", 0.8343, 0.6691, 0.0001], ["Si", 0.8356, 0.1671, 0.9996], ["C", 0.1677, 0.6676, 0.0132], ["C", 0.3346, 0.9982, 0.0127], ["C", 0.1671, 0.1664, 0.0147], ["C", 0.3332, 0.4994, 0.0138], ["C", 0.5004, 0.8342, 0.0105], ["C", 0.5003, 0.334, 0.0136], ["C", 0.6654, 0.6651, 0.0134], ["C", 0.8326, 0.9997, 0.0144], ["C", 0.669, 0.1682, 0.0132], ["C", 0.8317, 0.5014, 0.0136], ["C", 0.0005, 0.8331, 0.0144], ["C", 0.0013, 0.3366, 0.0124], ["Si", 0.1673, 0.6674, 0.0534], ["Si", 0.334, 0.9993, 0.0532], ["Si", 0.167, 0.1669, 0.0546], ["Si", 0.3336, 0.5003, 0.0541], ["Si", 0.5003, 0.8344, 0.0525], ["Si", 0.5008, 0.334, 0.0538], ["Si", 0.6668, 0.6665, 0.0537], ["Si", 0.8328, 1.0, 0.0542], ["Si", 0.6672, 0.1671, 0.0533], ["Si", 0.8333, 0.5005, 0.0536], ["Si", 0.0006, 0.8331, 0.0542], ["Si", 0.0004, 0.3348, 0.0534], ["C", 0.1667, 0.5, 0.0674], ["C", 0.3333, 0.8333, 0.0674], ["C", 0.1667, 1.0, 0.0674], ["C", 0.3333, 0.3333, 0.0674], ["C", 0.5, 0.6667, 0.0674], ["C", 0.5, 0.1667, 0.0674], ["C", 0.6667, 0.5, 0.0674], ["C", 0.8333, 0.8333, 0.0674], ["C", 0.6667, 1.0, 0.0674], ["C", 0.8333, 0.3333, 0.0674], ["C", 0.0, 0.6667, 0.0674], ["C", 0.0, 0.1667, 0.0674], ["Si", 0.1667, 0.5, 0.108], ["Si", 0.3333, 0.8333, 0.108], ["Si", 0.1667, 1.0, 0.108], ["Si", 0.3333, 0.3333, 0.108], ["Si", 0.5, 0.6667, 0.108], ["Si", 0.5, 0.1667, 0.108], ["Si", 0.6667, 0.5, 0.108], ["Si", 0.8333, 0.8333, 0.108], ["Si", 0.6667, 1.0, 0.108], ["Si", 0.8333, 0.3333, 0.108], ["Si", 0.0, 0.6667, 0.108], ["Si", 0.0, 0.1667, 0.108], ["C", 0.1667, 0.6667, 0.1216], ["C", 0.3333, 0.0, 0.1216], ["C", 0.1667, 0.1667, 0.1216], ["C", 0.3333, 0.5, 0.1216], ["C", 0.5, 0.8333, 0.1216], ["C", 0.5, 0.3333, 0.1216], ["C", 0.6667, 0.6667, 0.1216], ["C", 0.8333, 0.0, 0.1216], ["C", 0.6667, 0.1667, 0.1216], ["C", 0.8333, 0.5, 0.1216], ["C", 0.0, 0.8333, 0.1216], ["C", 0.0, 0.3333, 0.1216], ["Si", 0.1667, 0.6667, 0.162], ["Si", 0.3333, 0.0, 0.162], ["Si", 0.1667, 0.1667, 0.162], ["Si", 0.3333, 0.5, 0.162], ["Si", 0.5, 0.8333, 0.162], ["Si", 0.5, 0.3333, 0.162], ["Si", 0.6667, 0.6667, 0.162], ["Si", 0.8333, 0.0, 0.162], ["Si", 0.6667, 0.1667, 0.162], ["Si", 0.8333, 0.5, 0.162], ["Si", 0.0, 0.8333, 0.162], ["Si", 0.0, 0.3333, 0.162], ["C", 1.0, 0.5, 0.1754], ["C", 0.1667, 0.8333, 0.1754], ["C", 0.0, 0.0, 0.1754], ["C", 0.1667, 0.3333, 0.1754], ["C", 0.3333, 0.6667, 0.1754], ["C", 0.3333, 0.1667, 0.1754], ["C", 0.5, 0.5, 0.1754], ["C", 0.6667, 0.8333, 0.1754], ["C", 0.5, 1.0, 0.1754], ["C", 0.6667, 0.3333, 0.1754], ["C", 0.8333, 0.6667, 0.1754], ["C", 0.8333, 0.1667, 0.1754], ["Si", 1.0, 0.5, 0.216], ["Si", 0.1667, 0.8333, 0.216], ["Si", 0.0, 0.0, 0.216], ["Si", 0.1667, 0.3333, 0.216], ["Si", 0.3333, 0.6667, 0.216], ["Si", 0.3333, 0.1667, 0.216], ["Si", 0.5, 0.5, 0.216], ["Si", 0.6667, 0.8333, 0.216], ["Si", 0.5, 1.0, 0.216], ["Si", 0.6667, 0.3333, 0.216], ["Si", 0.8333, 0.6667, 0.216], ["Si", 0.8333, 0.1667, 0.216], ["C", 0.1667, 0.6667, 0.2296], ["C", 0.3333, 0.0, 0.2296], ["C", 0.1667, 0.1667, 0.2296], ["C", 0.3333, 0.5, 0.2296], ["C", 0.5, 0.8333, 0.2296], ["C", 0.5, 0.3333, 0.2296], ["C", 0.6667, 0.6667, 0.2296], ["C", 0.8333, 0.0, 0.2296], ["C", 0.6667, 0.1667, 0.2296], ["C", 0.8333, 0.5, 0.2296], ["C", 0.0, 0.8333, 0.2296], ["C", 0.0, 0.3333, 0.2296], ["H", 0.1667, 0.6667, 0.2525], ["H", 0.3333, 0.0, 0.2525], ["H", 0.1667, 0.1667, 0.2525], ["H", 0.3333, 0.5, 0.2525], ["H", 0.5, 0.8333, 0.2525], ["H", 0.5, 0.3333, 0.2525], ["H", 0.6667, 0.6667, 0.2525], ["H", 0.8333, 0.0, 0.2525], ["H", 0.6667, 0.1667, 0.2525], ["H", 0.8333, 0.5, 0.2525], ["H", 0.0, 0.8333, 0.2525], ["H", 0.0, 0.3333, 0.2525], ["O", 0.1825, 0.4857, 0.8656], ["Al", 0.1704, 0.1425, 0.9514], ["Ge", 0.3614, 0.4402, 0.6479], ["O", 0.5459, 0.0162, 0.7981], ["Al", 0.9114, 0.5406, 0.7376], ["O", 0.1482, 0.8218, 0.964], ["O", 0.5949, 0.3341, 0.7681], ["O", 0.4541, 0.4084, 0.8132], ["O", 0.7173, 0.1968, 0.6712], ["O", 0.5943, 0.7809, 0.7256], ["O", 0.4228, 0.0656, 0.8621], ["O", 0.4571, 0.7466, 0.8951], ["O", 0.4851, 0.4998, 0.9643], ["Al", 0.5667, 0.4971, 0.8414], ["Al", 0.8538, 0.1442, 0.9295], ["Ge", 0.0738, 0.5577, 0.8531], ["Al", 0.2862, 0.7885, 0.6389], ["O", 0.2259, 0.7137, 0.6714], ["Al", 0.7553, 0.3967, 0.8424], ["Ge", 0.2262, 0.1011, 0.7551], ["O", 0.177, 0.7423, 0.8558], ["Al", 0.5789, 0.1922, 0.9408], ["O", 0.7617, 0.8809, 0.8638], ["O", 0.5023, 0.8695, 0.841], ["O", 0.9293, 0.1491, 0.7083], ["O", 0.8468, 0.1889, 0.6241], ["O", 0.6004, 0.3788, 0.8654], ["Al", 0.8509, 0.8571, 0.9457], ["O", 0.9232, 0.8669, 0.7235], ["O", 0.3145, 0.2853, 0.8726], ["Al", 0.0591, 0.9734, 0.825], ["Al", 0.5711, 0.0662, 0.8375], ["Al", 0.9317, 0.8369, 0.6489], ["O", 0.474, 0.9743, 0.6263], ["O", 0.6469, 0.8256, 0.6241], ["O", 0.8471, 0.1628, 0.9657], ["O", 0.0071, 0.0059, 0.9673], ["O", 0.3826, 0.0731, 0.7648], ["O", 0.5414, 0.8933, 0.676], ["Al", 0.5736, 0.7951, 0.8661], ["Al", 0.6108, 0.728, 0.7604], ["Al", 0.8446, 0.3388, 0.6431], ["O", 0.7459, 0.5512, 0.8281], ["O", 0.0069, 0.1364, 0.8734], ["O", 0.5083, 0.7216, 0.7888], ["Al", 0.45, 0.8242, 0.8042], ["Ge", 0.4731, 0.4067, 0.7771], ["Al", 0.9521, 0.8342, 0.7639], ["O", 0.0757, 0.938, 0.864], ["O", 0.2916, 0.2761, 0.6679], ["O", 0.5179, 0.0352, 0.9624], ["O", 0.2374, 0.0162, 0.8199], ["O", 0.1898, 0.3283, 0.6249], ["O", 0.961, 0.5155, 0.8218], ["O", 0.7638, 0.7845, 0.6718], ["O", 0.8539, 0.9873, 0.9191], ["Ge", 0.0509, 0.6158, 0.6833], ["Ge", 0.8789, 0.0525, 0.7777], ["O", 0.3143, 0.6328, 0.9638], ["O", 0.6592, 0.3356, 0.9649], ["Al", 0.3531, 0.1829, 0.6921], ["O", 0.0489, 0.0418, 0.7698], ["O", 0.1393, 0.8897, 0.7529], ["O", 0.7732, 0.5609, 0.7182], ["O", 0.9453, 0.0537, 0.8192], ["Ge", 0.3314, 0.4921, 0.9492], ["O", 0.4679, 0.203, 0.915], ["Al", 0.0097, 0.0421, 0.7057], ["Ge", 0.5358, 0.898, 0.7165], ["Ge", 0.545, 0.0595, 0.6617], ["Al", 0.1593, 0.2761, 0.8922], ["O", 0.0521, 0.011, 0.6701], ["O", 0.7913, 0.8502, 0.7717], ["O", 0.8952, 0.4207, 0.8695], ["O", 0.9877, 0.488, 0.6226], ["O", 0.686, 0.3279, 0.6248], ["O", 0.4964, 0.4836, 0.6224], ["Al", 0.1575, 0.1382, 0.6422], ["Ge", 0.4396, 0.2289, 0.88], ["O", 0.8462, 0.6903, 0.965], ["Ge", 0.9065, 0.3984, 0.9083], ["O", 0.3033, 0.1473, 0.6222], ["O", 0.9686, 0.5783, 0.9131], ["O", 0.8474, 0.7005, 0.6224], ["O", 0.0072, 0.3061, 0.9133], ["Al", 0.9947, 0.6876, 0.9441], ["O", 0.5063, 0.6026, 0.8588], ["O", 0.325, 0.1633, 0.9664], ["O", 0.2018, 0.113, 0.7171], ["O", 0.697, 0.8336, 0.9647], ["O", 0.3626, 0.8404, 0.73], ["O", 0.0048, 0.9968, 0.6213], ["O", 0.1665, 0.8287, 0.6217], ["O", 0.0718, 0.6242, 0.7205], ["Al", 0.5969, 0.7634, 0.6592], ["O", 0.642, 0.0782, 0.7239], ["O", 0.969, 0.8148, 0.8051], ["O", 0.5029, 0.3014, 0.7092], ["O", 0.1435, 0.1336, 0.9154], ["O", 0.9364, 0.4293, 0.6761], ["O", 0.9616, 0.8253, 0.9208], ["O", 0.5709, 0.5502, 0.7548], ["Al", 0.8078, 0.2156, 0.7079], ["O", 0.2773, 0.7765, 0.7907], ["Ge", 0.8564, 0.0583, 0.8511], ["Al", 0.5462, 0.1725, 0.7869], ["Al", 0.9014, 0.6318, 0.8059], ["O", 0.8019, 0.3505, 0.7319], ["O", 0.3019, 0.2837, 0.7646], ["Al", 0.997, 0.9716, 0.8962], ["Ge", 0.2898, 0.8729, 0.7604], ["O", 0.1855, 0.3212, 0.9649], ["O", 0.7452, 0.2308, 0.919], ["O", 0.9017, 0.6296, 0.7683], ["O", 0.3932, 0.0579, 0.6746], ["O", 0.7474, 0.134, 0.8519], ["O", 0.4432, 0.5937, 0.6684], ["Al", 0.358, 0.5736, 0.8826], ["Al", 0.6453, 0.3833, 0.7305], ["O", 0.9902, 0.5279, 0.9646], ["Al", 0.2347, 0.9287, 0.852], ["Al", 0.8319, 0.7215, 0.6998], ["O", 0.3016, 0.4502, 0.9128], ["O", 0.9625, 0.7204, 0.675], ["O", 0.6323, 0.2475, 0.821], ["O", 0.3287, 0.6704, 0.6213]]}, "definitions": "The barrier for holes is the channel's valence edge less the insulator's, and that for electrons is the insulator's conduction edge less the channel's. By our own rule, the glass's valence edge passes over one filled level for every 20 anions, which in oxides usually puts it 0.2 to 0.7 eV under the highest, and with nitrogen can put it further. Its conduction edge passes over up to as many empty levels that are spread over fewer than ten atoms.", "run_times": ["r²SCAN and HSE06 on the channel's crystal (8 atoms): 8 s on 16 vCPUs (Intel Xeon).", "melt, quench and vibrations of the glass with PET-MAD, 6 runs (122 atoms): 4,022 to 5,899 s each on 4 vCPUs (AMD EPYC).", "r²SCAN relaxation of the glass in the DFT code, 5 runs (122 atoms): 102 to 635 s each on 16 vCPUs (AMD EPYC, Intel Xeon).", "levels of the glass in the DFT code, once with HSE06 and twice with dielectric-dependent PBE0, 5 runs (122 atoms): 272 to 422 s each on 16 vCPUs (AMD EPYC).", "r²SCAN relaxation of the glass in the DFT code, with no result: 557 s on 16 vCPUs (Intel Xeon).", "melt and quench of the insulator on the channel with PET-MAD, 10 runs (294 atoms): 776 to 1,284 s each on 16 vCPUs (AMD EPYC, Intel Xeon).", "r²SCAN relaxation of the stack in the DFT code, 10 runs (390 atoms): 145 to 446 s each on 16 vCPUs (AMD EPYC, Intel Xeon)."]}